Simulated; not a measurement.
{"formula": "YMgFe2O6", "space_group": "P1", "property": "Bader charges", "method": {"name": "r²SCAN+U (U = 2.5 eV on Fe), with Bader's analysis of the density", "program": "our DFT code", "known_error": "In our tests on over 100 crystals, our DFT code's and VASP's mean charges of an element differed by 0.01 e in the median, and by about 0.3 e at most, in perchlorates, where our DFT code's match a calculation with all the electrons."}, "notes": ["Sites are numbered by element in the order of the structure's list, and are given only where an element's atoms differ by 0.05 e or more.", "A Bader charge is not an oxidation state: in a salt it's usually smaller, and in an alloy it also counts how the atoms share the space.", "Our own script averages the atoms' charges, and gives any maximum of the density on a bond between two like atoms of a non-metal or metalloid to those atoms.", "The remaining notes are on the crystal's structure and ground state.", "In our tests on oxides, the gap in r²SCAN with a U missed measured ones by 0.5 eV on average, and was about as often too wide as too narrow.", "r²SCAN+U can choose the wrong magnetic order, or give one to a crystal that really has none."], "caution": "The crystal's structure or ground state is in some doubt; see the notes after the results.", "values": {"mean_charges_e": {"Y": 2.24, "Mg": 1.77, "Fe": 1.91, "O": -1.31}, "charges_of_unlike_sites_e": {"O1": -1.26, "O2": -1.36, "O3": -1.26, "O4": -1.29, "O5": -1.4, "O6": -1.29, "O7": -1.28, "O8": -1.25, "O9": -1.35, "O10": -1.25, "O11": -1.4, "O12": -1.3}, "mean_basin_volumes_Å3": {"Mg": 5.0, "Y": 11.7, "Fe": 7.2, "O": 12.4}}, "structure": {"cell": {"a": 5.161, "b": 5.55, "c": 7.369, "alpha": 88.8, "beta": 89.18, "gamma": 89.66}, "sites": [["Y", "1a", 0, 0, 0], ["Y", "1a", 0.5004, 0.3354, 0.4952], ["Mg", "1a", 0.4691, 0.4755, 0.9808], ["Mg", "1a", 0.9699, 0.8554, 0.4657], ["Fe", "1a", 0.484, 0.9091, 0.2484], ["Fe", "1a", 0.4872, 0.8931, 0.7437], ["Fe", "1a", 0.9845, 0.4334, 0.2452], ["Fe", "1a", 0.9886, 0.4416, 0.7528], ["O", "1a", 0.085, 0.4747, 0.5125], ["O", "1a", 0.1619, 0.7434, 0.2073], ["O", "1a", 0.1937, 0.7209, 0.8239], ["O", "1a", 0.2724, 0.2394, 0.8069], ["O", "1a", 0.3014, 0.246, 0.1893], ["O", "1a", 0.3493, 0.9484, 0.5106], ["O", "1a", 0.5877, 0.8663, 0.9908], ["O", "1a", 0.6677, 0.5765, 0.7044], ["O", "1a", 0.6819, 0.6269, 0.3197], ["O", "1a", 0.7794, 0.066, 0.6825], ["O", "1a", 0.794, 0.116, 0.3027], ["O", "1a", 0.8547, 0.3884, 0.9913]], "relaxed_in": "r²SCAN+U (U = 2.5 eV on Fe)", "starting_structure": "a guess, made by putting other elements into a known structure and scaling its cell"}, "ground_state": {"method": "r²SCAN+U", "program": "our DFT code", "energy_above_hull_meV_per_atom": 83, "magnetic_order": "ferrimagnetic"}, "notes_on_the_results": {"notes": ["The remaining notes are on the crystal's structure and ground state.", "The crystal's relaxation began in space group Pmn2_1 with 20 atoms in the primitive cell, and didn't keep that symmetry.", "Its opposed Fe moments are equal, as in an antiferromagnet, and it counts as ferrimagnetic only because no symmetry relates their sites.", "Against the structure on which the magnetic orders were first compared, the lowest one's relaxation strains the crystal by up to 2.5% and shifts atoms by up to 0.28 Å."]}, "run_times": {"this_property": ["Our DFT code, r²SCAN+U single point with Bader charges (20 atoms, 480 k-points, spin-polarised): 2.2 min on 16 vCPUs (AMD EPYC)."]}}